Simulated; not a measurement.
{"formula": "Mn6Sn2CN", "space_group": "P4/mmm", "property": "orbital make-up of the electronic states", "method": {"name": "r²SCAN, with Löwdin's projections of the states", "program": "our DFT code", "known_error": "In our tests on 61 crystals, our DFT code and VASP agreed within 0.05 eV on a centre and 1 point on a share nine times in ten, but another choice of orbitals often changes a share by 10 to 60% of itself, and typically moves a centre by 0.1 eV, or by 0.3 for an early metal's d and 0.7 for a metal's p."}, "notes": ["Our DFT code projects the states on free atoms' orbitals, made orthogonal by Löwdin's method, and our own script averages over energy, so counts and shares are approximate.", "A shell's centre is the mean energy of the middle 80% of its filled states, over all its element's atoms, and its marks are the means around their 10% and 90% points. Its count includes its share of the bonds, so a formally empty shell has one too.", "What a shell has below the lowest energy that is counted, as in the 2s bands of N, O and F, is left out, so its count can be short.", "Energies are from the Fermi level, and states are counted down to −12 eV, or −17 for Sn 5s. A shell may have gaps between its marks, so its centre is a mean and needn't be a level. Weight in a distant band can pull a mark far out, and the centre too.", "Densities of states are of both spins, and are converged to about 5%, except beside narrow peaks and in dips. Those at the Fermi level are averaged over about 0.1 eV, so beside a steep edge they take in its tail.", "The rest of the states lies in shells that aren't named, such as most elements' outer s, or in no orbital, as between the atoms. Most metals' empty p shells aren't projected on, so their neighbours' counts and shares take in part of that weight.", "These states are calculated without spin–orbit coupling, which would split Sn 5p.", "The remaining notes are on the crystal's structure and ground state.", "A non-collinear magnetic order, of which none was calculated, may be lower.", "r²SCAN can give a metal moments that are too large, or that the real one lacks, and can choose the wrong order.", "r²SCAN's large moments on Mn made several metals' volumes over 5% too large in our tests."], "caution": "The crystal's structure or ground state is in some doubt; see the notes after the results.", "structure": {"cell": {"a": 4.158, "c": 8.027}, "sites": [["Mn", "2e", 0, 0.5, 0.5], ["Mn", "2f", 0, 0.5, 0], ["Mn", "2g", 0, 0, 0.2496], ["Sn", "2h", 0.5, 0.5, 0.2469], ["C", "1a", 0, 0, 0], ["N", "1b", 0, 0, 0.5]], "relaxed_in": "r²SCAN", "starting_structure": "a calculated one, made by putting other elements into a structure from the Materials Project or the Crystallography Open Database and relaxing it with the learned potential PET-OMat"}, "values": {"filled_shells": {"Mn 3d": {"electrons_per_atom": 5.6, "centre_eV": -3.24, "lower_mark_eV": -5.5, "upper_mark_eV": -1.2}, "Sn 5s": {"electrons_per_atom": 1.6, "centre_eV": -8.43, "lower_mark_eV": -9.7, "upper_mark_eV": -3.0}, "Sn 5p": {"electrons_per_atom": 3.3, "centre_eV": -3.65, "lower_mark_eV": -6.3, "upper_mark_eV": -0.9}, "C 2p": {"electrons_per_atom": 3.7, "centre_eV": -4.43, "lower_mark_eV": -6.5, "upper_mark_eV": -1.5}, "N 2p": {"electrons_per_atom": 4.4, "centre_eV": -5.81, "lower_mark_eV": -7.3, "upper_mark_eV": -2.4}}, "states_at_the_fermi_level_per_eV_per_atom": 0.33, "mean_states_per_eV_per_atom_in_ranges_from_the_fermi_level": {"−1.5 to 0 eV": 0.45, "−0.3 to 0 eV": 0.39, "0 to 0.3 eV": 0.28, "0 to 1.5 eV": 0.68}, "shares_at_the_fermi_level_percent": {"Mn 3d": 68, "Sn 5p": 17, "C 2p": 4, "N 2p": 3, "Sn 5s": 1, "the rest": 8}, "states_at_the_fermi_level_per_eV_per_atom_of_its_element": {"Mn 3d": 0.37, "Sn 5s": 0.022, "Sn 5p": 0.28, "C 2p": 0.12, "N 2p": 0.096}}, "ground_state": {"method": "r²SCAN", "program": "our DFT code", "energy_above_hull_meV_per_atom": 0, "magnetic_order": "antiferromagnetic"}, "notes_on_the_results": {"notes": ["Within 1.5 eV of the Fermi level the density of states, per eV and atom and averaged over about 0.1 eV, is highest (0.97) at +1.30 eV. Within 1.5 eV of the Fermi level it is lowest (0.27) at +0.20 eV.", "The remaining notes are on the crystal's structure and ground state.", "In its magnetic order, a distortion shifts atoms by up to 0.09 Å, which is averaged out in the structure that is given."]}, "run_times": {"this_property": ["Our DFT code, r²SCAN single point with density of states (10 atoms, 405 k-points, 2,048-point k-mesh for the density of states, spin-polarised): 1.8 min on 16 vCPUs (AMD EPYC)."]}}